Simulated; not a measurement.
{"material": "amorphous SiO₂/largely crystalline HfO₂ with an oxide layer of 50% Lu and 50% Yb", "family": "dipole layers between amorphous silica and largely crystalline hafnia", "design": {"dopant": "Lu", "codopant": "Yb", "share": 50}, "added_cations_1e14_per_cm2": {"Lu": 3.63, "Yb": 3.63}, "method": "Learned potentials made this structure. NEP89 quenched the two films, and PET-MAD relaxed them, and then, with every mass set to 25 u, melted the middle of the stack at 5000 K, held it at 3200 K for 4.5 ps, cooled it to 1400 K in 9 ps and then to 100 K, and relaxed it. r²SCAN in VASP at 420 eV (PAW, Γ point, dipole correction) then relaxed it for up to 12 steps, towards 0.12 eV/Å. Atoms tagged 0 stayed where the potentials put them, and those tagged 2 moved as one body. A threshold shift is the vacuum step of a blank, which is the same stack with a layer of HfO₂, less this stack's. The learned potential is poor for open 4f shells, so it melted Lu in place of Yb, and only the DFT relaxation tells the two apart. There Yb is trivalent, with its 4f electrons held in the core, so their levels are left out of the gap. Our DFT code has no PAW file of Eu, Gd or Yb with 4f in the core, so VASP calculated these cells. The undoped ones are our DFT code's.", "check_against_measurements": "This method missed its check: for six elements, differences between mean shifts were 0.32 V off, where 0.25 was allowed and predicting no change gives 0.44. That supports a large change's direction, and not its size. The other quantities are unchecked. No measured shift was compared for Lu. No measured shift was compared for Yb.", "limits": "There is no silicon channel, gate metal or fixed charge, and the layer was put at the interface by hand. The potentials have no explicit long-range electrostatics. PET-MAD's energies favour large dipoles more than r²SCAN's do, so it probably exaggerates differences between layers. The slab's free faces can set its gap. The melt's height is fixed by an assumed volume for each oxide, which the added thickness mostly repeats.", "note": "This is one small glass. Its step scatters from glass to glass by 0.6 to 1.2 V, depending on the layer, so only the mean of many is a prediction. A state's shares are of its weight inside VASP's PAW spheres, and another division would give other shares.", "zero_of_the_shifts": "The blank only adds HfO₂ to HfO₂, which should shift nothing, yet its vacuum step lies 0.26 ± 0.05 V from that of the stack with no layer, for an unknown cause. So the zero of these shifts is unsure by about that much, and those from the blank were mostly more negative than the measured ones.", "threshold_shift_of_all_cells_V": {"mean": -0.288, "standard_error": 0.083, "cells": 128, "mean_from_the_stack_with_no_layer": -0.023}, "r2SCAN": {"vacuum_step_hafnia_less_silica_eV": -1.122, "slab_gap_eV": 3.663, "highest_filled_state_shares": {"Si": 0.0, "O": 0.89, "Hf": 0.02, "Yb": 0.06, "Lu": 0.02}, "lowest_empty_state_shares": {"Si": 0.0, "O": 0.14, "Hf": 0.86, "Yb": 0.0, "Lu": 0.0}, "threshold_shift_V": -0.853, "largest_force_left_eV_per_angstrom": 0.602, "dopants": {"Lu": {"effective_coordination_number": 5.17, "oxygen_bond_angstrom": 2.202, "share_of_its_oxygens_on_Si": 0.33, "share_of_its_oxygens_on_Hf": 0.76}, "Yb": {"effective_coordination_number": 4.88, "oxygen_bond_angstrom": 2.199, "share_of_its_oxygens_on_Si": 0.59, "share_of_its_oxygens_on_Hf": 0.29}}, "Si_O_Si_bridges": 40, "oxygens_on_one_Si": 17, "O_O_bonds": 0}, "structure_from_the_learned_potentials": {"cell_angstrom": [10.5, 10.5, 29.0], "elements": "Si Si O O O Si O Si Si O O Si O O Si O O O O O O Si O O Si Si Si Si O O O Si O O O O Si O Si O O O O O Si O O O Si O O Si O Si O O Si O O O Si O Si O O O O O Si O Si O O O O Hf O Hf O Hf O O Hf O Hf Hf O O Hf O O O Hf O Hf O Hf O O O Hf O Hf O Hf Hf O Hf O O O O O O O O O O O O Hf O O O O Hf Hf O O Hf O O O Hf Hf Hf O Hf O O Hf O O O Yb O O O O O Lu O O Yb O Lu O Lu Yb Yb O O Lu O", "tags": "01101100010001111011011010111101100111011111110010010011101000001100010021211111222212222112121221111122111221211121212122121212122221222111221111111111111111111111", "positions_angstrom": [[5.265, 9.789, 6.182], [7.592, 5.744, 9.233], [4.854, 7.132, 15.144], [4.364, 3.748, 6.587], [8.623, 5.101, 10.369], [1.905, 8.774, 13.03], [2.082, 4.79, 7.238], [4.171, 7.804, 8.196], [0.012, 1.104, 6.909], [4.654, 10.077, 11.445], [4.382, 6.175, 7.915], [0.307, 8.926, 5.918], [2.952, 1.602, 7.392], [9.744, 0.369, 16.099], [3.41, 9.606, 10.543], [7.309, 3.558, 13.237], [6.594, 2.887, 10.811], [5.263, 8.869, 7.56], [0.543, 5.576, 11.087], [5.925, 8.968, 13.514], [6.665, 4.502, 8.708], [7.93, 7.965, 10.913], [1.775, 2.919, 9.132], [0.81, 10.486, 6.021], [8.861, 0.844, 14.775], [8.231, 9.89, 6.155], [4.695, 8.656, 14.615], [6.07, 10.018, 12.228], [5.519, 4.124, 16.281], [8.539, 10.065, 13.868], [0.596, 0.721, 8.408], [6.272, 2.646, 12.394], [0.338, 4.908, 13.575], [3.448, 6.298, 5.547], [4.139, 8.991, 5.256], [8.428, 7.278, 12.294], [3.52, 3.628, 11.755], [4.895, 1.411, 17.712], [2.056, 1.378, 8.725], [7.166, 9.357, 11.241], [9.121, 8.226, 9.797], [0.979, 9.888, 13.715], [6.881, 6.911, 10.145], [3.654, 9.541, 18.451], [10.149, 4.409, 10.326], [2.821, 5.002, 12.378], [1.498, 8.148, 5.127], [10.365, 4.466, 8.714], [1.346, 5.667, 12.523], [6.758, 9.815, 5.496], [2.825, 8.132, 7.337], [5.691, 3.501, 9.619], [8.307, 6.558, 8.007], [2.994, 7.885, 5.73], [3.879, 8.278, 9.71], [2.89, 0.361, 9.655], [2.103, 8.883, 18.594], [8.932, 0.849, 6.546], [1.388, 7.221, 13.01], [9.318, 9.075, 5.229], [3.603, 5.219, 6.807], [0.397, 2.699, 6.799], [4.455, 2.186, 7.194], [5.073, 0.924, 6.357], [4.321, 4.053, 10.334], [2.15, 9.231, 11.481], [5.297, 2.321, 8.593], [10.45, 8.149, 7.336], [1.056, 3.74, 7.908], [6.375, 1.042, 12.672], [9.045, 8.014, 8.166], [8.076, 9.159, 7.588], [2.102, 5.731, 23.813], [7.212, 8.988, 16.266], [9.098, 5.731, 23.81], [8.919, 8.88, 17.664], [7.278, 4.714, 18.239], [3.88, 5.922, 19.689], [2.224, 7.32, 19.448], [7.388, 0.925, 19.831], [9.091, 2.922, 23.869], [2.096, 0.48, 23.819], [0.349, 1.772, 23.447], [0.353, 0.519, 21.864], [9.058, 3.488, 18.462], [9.104, 9.61, 22.35], [9.102, 0.482, 23.821], [0.348, 3.245, 22.061], [3.85, 7.021, 23.446], [9.133, 4.993, 20.092], [1.986, 2.309, 16.718], [5.599, 8.171, 23.873], [7.195, 5.999, 19.772], [5.595, 0.48, 23.806], [0.491, 6.085, 19.784], [7.357, 0.514, 21.863], [2.1, 4.358, 22.342], [7.423, 2.243, 18.038], [5.603, 2.002, 20.019], [2.109, 4.756, 20.216], [4.147, 5.607, 16.267], [1.987, 9.787, 20.206], [9.095, 4.356, 22.344], [7.336, 5.767, 21.864], [1.959, 3.29, 18.381], [4.019, 0.646, 19.697], [8.066, 5.788, 14.595], [5.593, 4.361, 22.346], [2.102, 2.923, 23.87], [9.15, 9.972, 20.02], [2.1, 8.173, 23.872], [7.645, 7.579, 18.64], [10.223, 7.424, 18.542], [0.776, 9.971, 18.142], [7.354, 8.491, 22.061], [2.376, 1.846, 19.701], [5.595, 5.729, 23.824], [8.964, 2.106, 20.131], [3.838, 0.512, 21.858], [0.539, 4.886, 18.157], [5.6, 9.602, 22.343], [5.592, 2.921, 23.87], [2.209, 5.241, 15.899], [3.851, 8.487, 22.053], [5.635, 9.901, 20.236], [3.845, 1.772, 23.44], [6.274, 0.404, 16.549], [3.847, 3.235, 22.045], [4.489, 6.722, 17.86], [7.349, 7.02, 23.448], [0.353, 8.491, 22.051], [0.354, 5.768, 21.859], [7.342, 3.241, 22.051], [0.304, 0.701, 19.758], [0.352, 7.025, 23.442], [2.101, 9.609, 22.344], [3.854, 5.764, 21.862], [5.668, 3.317, 18.378], [3.312, 8.778, 13.816], [9.611, 7.939, 16.017], [7.345, 1.774, 23.442], [9.105, 8.171, 23.873], [0.173, 2.269, 18.487], [9.62, 2.086, 14.027], [8.761, 5.138, 12.75], [2.43, 2.478, 11.69], [3.778, 4.319, 18.229], [10.076, 3.145, 11.284], [4.774, 3.195, 12.727], [7.412, 1.517, 15.354], [7.49, 3.906, 15.414], [5.498, 7.129, 20.129], [1.652, 1.847, 14.339], [0.723, 1.561, 12.544], [2.014, 8.232, 17.021], [5.648, 8.493, 18.518], [4.758, 9.864, 15.7], [0.693, 6.7, 16.651], [0.747, 3.466, 15.267], [8.077, 8.074, 14.482], [7.231, 10.204, 18.229], [5.558, 4.612, 20.128], [1.37, 0.285, 15.832], [9.361, 3.728, 16.443]]}, "structure_after_r2SCAN": {"cell_angstrom": [10.5, 10.5, 29.0], "elements": "Si Si O O O Si O Si Si O O Si O O Si O O O O O O Si O O Si Si Si Si O O O Si O O O O Si O Si O O O O O Si O O O Si O O Si O Si O O Si O O O Si O Si O O O O O Si O Si O O O O Hf O Hf O Hf O O Hf O Hf Hf O O Hf O O O Hf O Hf O Hf O O O Hf O Hf O Hf Hf O Hf O O O O O O O O O O O O Hf O O O O Hf Hf O O Hf O O O Hf Hf Hf O Hf O O Hf O O O Yb O O O O O Lu O O Yb O Lu O Lu Yb Yb O O Lu O", "tags": "01101100010001111011011010111101100111011111110010010011101000001100010021211111222212222112121221111122111221211121212122121212122221222111221111111111111111111111", "positions_angstrom": [[5.265, 9.789, 6.182], [7.592, 5.746, 9.231], [5.108, 7.304, 15.144], [4.364, 3.748, 6.587], [8.644, 5.129, 10.366], [1.995, 8.798, 13.018], [2.082, 4.79, 7.238], [4.171, 7.804, 8.196], [0.012, 1.104, 6.909], [4.692, 10.194, 11.402], [4.382, 6.175, 7.915], [0.307, 8.926, 5.918], [2.952, 1.602, 7.392], [9.75, 0.426, 16.156], [3.457, 9.647, 10.532], [7.415, 3.614, 13.207], [6.633, 2.916, 10.788], [5.263, 8.869, 7.56], [0.597, 5.61, 11.026], [6.01, 9.061, 13.428], [6.665, 4.502, 8.708], [7.932, 7.996, 10.884], [1.785, 2.922, 9.128], [0.81, 10.486, 6.021], [8.918, 0.903, 14.788], [8.231, 9.89, 6.155], [4.8, 8.772, 14.535], [6.128, 10.099, 12.145], [5.636, 4.307, 16.236], [8.631, 10.118, 13.878], [0.596, 0.721, 8.408], [6.356, 2.709, 12.383], [0.397, 4.982, 13.524], [3.448, 6.298, 5.547], [4.139, 8.991, 5.256], [8.424, 7.348, 12.284], [3.583, 3.638, 11.755], [5.024, 1.691, 17.638], [2.056, 1.378, 8.725], [7.19, 9.417, 11.138], [9.141, 8.228, 9.787], [1.18, 9.934, 13.813], [6.886, 6.926, 10.133], [3.812, 9.845, 18.36], [10.169, 4.432, 10.321], [2.865, 5.027, 12.332], [1.498, 8.148, 5.127], [10.365, 4.466, 8.714], [1.4, 5.715, 12.461], [6.758, 9.815, 5.496], [2.825, 8.132, 7.337], [5.703, 3.502, 9.607], [8.307, 6.558, 8.007], [2.994, 7.885, 5.73], [3.906, 8.3, 9.714], [2.908, 0.357, 9.617], [2.249, 9.253, 18.492], [8.932, 0.849, 6.546], [1.407, 7.276, 12.934], [9.318, 9.075, 5.229], [3.603, 5.219, 6.807], [0.397, 2.699, 6.799], [4.455, 2.186, 7.194], [5.073, 0.924, 6.357], [4.338, 4.047, 10.319], [2.188, 9.325, 11.487], [5.297, 2.321, 8.593], [10.45, 8.149, 7.336], [1.056, 3.74, 7.908], [6.483, 1.101, 12.624], [9.045, 8.014, 8.166], [8.076, 9.159, 7.588], [2.236, 6.135, 23.663], [7.183, 9.171, 16.182], [9.232, 6.134, 23.66], [8.975, 9.158, 17.473], [7.39, 5.031, 18.13], [4.003, 6.263, 19.575], [2.342, 7.685, 19.299], [7.508, 1.231, 19.674], [9.225, 3.325, 23.719], [2.231, 0.884, 23.669], [0.483, 2.176, 23.297], [0.487, 0.922, 21.714], [9.143, 3.812, 18.405], [9.239, 10.014, 22.2], [9.237, 0.886, 23.671], [0.482, 3.649, 21.911], [3.984, 7.424, 23.295], [9.262, 5.373, 19.966], [2.035, 2.599, 16.691], [5.734, 8.574, 23.722], [7.308, 6.323, 19.649], [5.73, 0.884, 23.656], [0.612, 6.474, 19.643], [7.492, 0.917, 21.713], [2.235, 4.762, 22.192], [7.543, 2.582, 17.957], [5.736, 2.327, 19.922], [2.221, 5.146, 20.085], [4.306, 5.807, 16.233], [2.135, 10.148, 20.105], [9.23, 4.76, 22.194], [7.47, 6.171, 21.713], [2.092, 3.662, 18.295], [4.161, 0.993, 19.57], [8.109, 5.857, 14.544], [5.727, 4.764, 22.196], [2.236, 3.326, 23.72], [9.287, 10.346, 19.914], [2.234, 8.576, 23.721], [7.748, 7.89, 18.556], [10.371, 7.853, 18.426], [1.03, 10.439, 18.053], [7.489, 8.895, 21.91], [2.568, 2.222, 19.576], [5.729, 6.132, 23.674], [9.047, 2.442, 20.016], [3.972, 0.915, 21.708], [0.682, 5.3, 18.019], [5.735, 10.006, 22.192], [5.727, 3.324, 23.72], [2.377, 5.53, 15.867], [3.985, 8.891, 21.902], [5.781, 10.242, 20.099], [3.979, 2.175, 23.289], [6.248, 0.588, 16.419], [3.981, 3.639, 21.895], [4.597, 7.023, 17.77], [7.483, 7.424, 23.297], [0.487, 8.895, 21.9], [0.489, 6.172, 21.708], [7.477, 3.644, 21.901], [0.439, 1.074, 19.652], [0.487, 7.428, 23.291], [2.236, 10.012, 22.194], [3.988, 6.168, 21.711], [5.799, 3.618, 18.31], [3.441, 8.644, 13.688], [9.612, 8.056, 15.944], [7.48, 2.178, 23.291], [9.239, 8.574, 23.723], [0.328, 2.734, 18.542], [9.732, 2.114, 14.068], [8.817, 5.224, 12.714], [2.515, 2.466, 11.68], [3.922, 4.637, 18.146], [10.128, 3.187, 11.304], [4.854, 3.246, 12.73], [7.481, 1.648, 15.315], [7.562, 4.013, 15.382], [5.614, 7.456, 20.027], [1.703, 1.97, 14.33], [0.804, 1.597, 12.547], [2.09, 8.656, 16.879], [5.764, 8.773, 18.43], [4.751, 10.082, 15.506], [0.862, 7.053, 16.558], [0.817, 3.63, 15.22], [8.036, 8.113, 14.444], [7.327, 10.5, 18.066], [5.678, 4.964, 20.008], [1.467, 0.463, 15.833], [9.456, 3.904, 16.391]]}, "run_times": ["melt and quench of 2 cells with the learned potential PET-MAD, 64 runs (164 atoms): 2,031 to 5,452 s each on 4 vCPUs (AMD EPYC, Intel Xeon).", "r²SCAN relaxation in VASP, 128 runs (164 atoms): 2,058 to 8,592 s each on 16 vCPUs (AMD EPYC, Intel Xeon).", "HSE06 single point in VASP, 4 runs (164 atoms): 1,301 to 2,022 s each on 16 vCPUs (AMD EPYC, Intel Xeon)."]}